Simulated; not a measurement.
{"formula": "CaLaAl", "space_group": "P6_3/mmc", "property": "plasma frequency and Fermi velocity", "method": {"name": "r²SCAN", "program": "The DFT code and BoltzTraP2 26.3.1", "known_error": "In our tests on 28 metals, its plasma frequencies missed the measured ones by 13% in the median and were mostly too high, most of all in the magnets Fe and FeSn, at 1.7 and 2.6 times the measured."}, "notes": ["BoltzTraP2 interpolated the bands from 610 irreducible k-points. The sums over the Fermi surface are at 300 K, without spin–orbit coupling. The plasma frequency is Drude's, unscreened. All electrons are taken to have one mean free path λ, which isn't calculated. Correlations that make electrons heavier are left out."], "caution": "Some of these results are doubtful; see the notes after them.", "values": {"plasma_frequency_eV": 0.93, "rms_fermi_velocity_1e5_m_per_s": 2.58, "resistivity_times_mean_free_path_1e-16_ohm_m2": 162, "lowest_plasma_frequency_eV": 0.67, "highest_plasma_frequency_eV": 1.29, "resistivity_times_mean_free_path_along_best_axis_1e-16_ohm_m2": 88.2, "resistivity_times_mean_free_path_along_worst_axis_1e-16_ohm_m2": 278}, "structure": {"cell": {"a": 5.475, "c": 6.985}, "sites": [["Ca", "2a", 0, 0, 0], ["La", "2c", "1/3", "2/3", 0.25], ["Al", "2d", "1/3", "2/3", 0.75]], "relaxed_in": "r²SCAN", "starting_structure": "a calculated one from the Open Quantum Materials Database"}, "ground_state": {"method": "r²SCAN", "program": "dft", "energy_above_hull_meV_per_atom": 0, "magnetic_order": "none"}, "notes_on_the_results": {"notes": ["The plasma frequency is 0.67 eV in the ab plane and 1.29 along c, with a root mean square of 0.93. On their own k-mesh, these sums have 0.15 states per eV and atom at the Fermi level.", "The resistivity times λ is 278 × 10⁻¹⁶ Ω m² in the ab plane and 88.2 along c, with a harmonic mean of 162.", "In this method it has few carriers, whose number rests on a slight overlap of the bands, so these figures are only rough.", "The remaining notes are on the crystal's structure and ground state.", "The ground state's bands, in r²SCAN, touch or overlap only slightly, and that functional can close a real gap."]}, "run_times": {"this_property": ["r²SCAN single point with band energies, 2 runs (6 atoms, 294 k-points): 12 s (bands at 48 k-points) and 17 s (bands at 114 k-points) on 4 vCPUs (AMD EPYC).", "r²SCAN single point with band energies, 5 runs (6 atoms, 294 k-points): from 6 s (bands at 231 k-points) to 17 s (bands at 320 k-points) on 16 vCPUs (AMD EPYC), summing to 53 s.", "BoltzTraP2, band interpolation and Boltzmann transport, 4 runs (6 atoms, 4 bands): from 3 s (48 irreducible k-points) to 6 s (610 irreducible k-points) on 4 vCPUs (AMD EPYC), summing to 15 s.", "Together these used 17 vCPU-minutes."]}}